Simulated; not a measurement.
{"formula": "LaRu4P12", "space_group": "Im-3", "property": "relaxed structure and ground state", "method": {"name": "r²SCAN+rVV10", "program": "dft", "in_general": "The crystal is relaxed with density functional theory in a plane-wave PAW code, using r²SCAN+rVV10, with spin. That is r²SCAN, a meta-GGA functional, with the nonlocal rVV10 term for dispersion forces. DFT starts from a learned potential's guess (PET-MAD or PET-OMat) where that lies near the starting structure, and from the starting structure too where the guess goes far. A few collinear magnetic orders are tried wherever a moment survives, and the relaxation keeps the starting symmetry unless such an order lowers it. All this is at 0 K, for perfectly ordered crystals, without zero-point energy, spin–orbit coupling or a Hubbard U."}, "structure": {"cell": {"a": 8.068}, "sites": [["La", "2a", 0, 0, 0], ["Ru", "8c", 0.25, 0.25, 0.25], ["P", "24g", 0, 0.144, 0.3583]], "relaxed_in": "r²SCAN+rVV10", "starting_structure": "a calculated one from the Materials Project", "before_relaxation": {"space_group": "Im-3", "cell": {"a": 8.08}, "sites": [["La", "2a", 0, 0, 0], ["Ru", "8c", 0.25, 0.25, 0.25], ["P", "24g", 0, 0.1437, 0.3586]]}}, "values": {"volume_Å3_per_atom": 15.45, "density_g_per_cm3": 5.79, "formation_energy_eV_per_atom": -0.789, "cohesive_energy_eV_per_atom": 5.12, "band_gap_eV": 0.0, "magnetic_order": "none"}, "notes_on_the_results": {"notes": ["Relaxed LaRu₄P₁₂: space group Im-3, 17 atoms in the primitive cell, 15.45 Å³ per atom, 5.79 g/cm³", "Neighbours: La has 12 P at 3.12 Å and 8 Ru at 3.49 Å. Ru has 6 P at 2.36 Å and 2 La at 3.49 Å [RuP₆ octahedron, angles 82 to 98°]. P has 2 P at 2.29 and 2.32 Å, 2 Ru at 2.36 Å and 1 La at 3.12 Å.", "Formation energy: −0.789 eV per atom, from double hcp La (space group P6_3/mmc), hcp Ru (space group P6_3/mmc) and black P (space group Cmce; measured enthalpies usually start from red P or else from white P, which lies higher).", "Magnetism: no moments survive from a start with parallel spins.", "Band gap (r²SCAN+rVV10): none, so it is a metal. The density of states at the Fermi level, averaged over about 0.1 eV, is 0.26 per eV per atom."]}, "run_times": {"this_calculation": ["r²SCAN+rVV10 single point, 3 runs (17 atoms): from 7 s (32 k-points, spin-polarised) to 9 s (5×5×5 k-mesh, spin-polarised, light settings) on 4 vCPUs, summing to 24 s.", "r²SCAN+rVV10 single point (17 atoms, 7×7×7 k-mesh): 4 s on 16 vCPUs (AMD EPYC).", "r²SCAN+rVV10 relaxation (17 atoms, 6×6×6 k-mesh, 5 steps): 6 s on 16 vCPUs (AMD EPYC).", "r²SCAN+rVV10 single point with band energies (17 atoms, 6×6×6 k-mesh, bands at 57 k-points): 6 s on 16 vCPUs (AMD EPYC).", "Together these used 5.9 vCPU-minutes."]}}